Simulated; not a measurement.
{"formula": "Mo2CoIr", "space_group": "Pmm2", "property": "magnetic ground state among collinear orders", "method": {"name": "r²SCAN", "program": "dft", "known_error": "On metals of V to Ni other than oxides and halides in our tests, it told rightly whether a magnet has a net moment or is an antiferromagnet in 82 of 96, made strong magnets' net moments 14% too large on average, and gave moments to 13 of 22 that have no magnetic order. Its competing phases and elements may have used any of our builds. Put on one zero, their energies agreed within 0.13 meV per atom in nine of ten, but about one magnetic run in fifty ended in another state."}, "notes": ["The moments are spins alone, and a site's is that within a sphere whose radius is about 0.4 of its atom's shortest bond.", "The values with spin–orbit coupling rest on a further run, with no atom moved and the spins started along c. All the others leave it out.", "r²SCAN puts the magnetic metals Cr, Fe and Co too low in energy beside many of their compounds, so one that has been made can seem unstable, most of all where that element is among its competing phases.", "Plain r²SCAN's moments in the antiferromagnetic metals that we tested were about right where the measured ones are large, but 1 to 2 μB too high where those are about 2 μB or less. Plain r²SCAN also gives moments, small or large, to many metals that have no magnetic order."], "caution": "Some of these results are doubtful; see the notes after them.", "values": {"magnetic_order": "antiferromagnetic", "kind_of_order_is_decided_in_this_method": true, "net_moment_μB_per_formula_unit": 0.0, "site_moments_μB": {"Co": [1.47, -1.47], "Ir": [0.07, -0.07]}, "with_spin_orbit": {"sizes_of_spin_moments_μB": {"Co": 1.47}}, "without_it_on_the_same_k_points": {"sizes_of_spin_moments_μB": {"Co": 1.47}}, "list_of_orders": [{"order": "the ground state's order (spins opposed in all of the Co–Co pairs at 2.75 Å, none at 4.35 Å and none at 4.71 Å)", "energy_meV_per_magnetic_atom": -67}, {"order": "spins opposed in all of the Co–Co pairs at 2.75 Å, half at 4.35 Å and none at 4.71 Å", "energy_meV_per_magnetic_atom": -65}, {"order": "spins opposed in all of the Co–Co pairs at 2.75 Å, none at 4.35 Å and half at 4.71 Å", "energy_meV_per_magnetic_atom": -60}, {"order": "spins opposed in all of the Co–Co pairs at 2.75 Å, half at 4.35 Å and half at 4.71 Å", "energy_meV_per_magnetic_atom": -59}, {"order": "parallel spins", "energy_meV_per_magnetic_atom": 0}]}, "structure": {"cell": {"a": 2.729, "b": 4.361, "c": 4.719}, "sites": [["Mo", "1a", 0, 0, 0], ["Mo", "1b", 0, 0.5, 0.3502], ["Co", "1c", 0.5, 0, 0.4858], ["Ir", "1d", 0.5, 0.5, 0.8351]], "relaxed_in": "r²SCAN", "starting_structure": "a calculated one from the Alexandria database"}, "ground_state": {"method": "r²SCAN", "program": "dft", "energy_above_hull_meV_per_atom": 95}, "notes_on_the_results": {"notes": ["By their coarse meshes of k-points, the list's energies can be several meV off.", "Spins are opposed in all of the Co–Co pairs at 2.73 Å. The spins form alternating (100) layers, 2.7 Å apart.", "This is the lowest state found from 13 collinear starts. The list's distances and energies, per Co, are from rougher runs with fewer k-points, on the structure relaxed from parallel spins. With the two compared states relaxed and with the full k-points, this state lies 77 meV per Co below parallel spins. The list leaves out further states, from −53 up."]}}